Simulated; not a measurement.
{"formula": "LaCo2Ge", "space_group": "P6_3/mmc", "property": "magnetocrystalline anisotropy and orbital moments", "method": {"name": "r²SCAN with spin–orbit coupling, in the projected form, by second variation, summed by tetrahedra", "program": "dft", "known_error": "On 20 ferromagnetic metals in our tests, given their measured structures and orders, it had the measured easy direction for 16 and the anisotropy constant within a factor of two for 10, but another order can reverse its sign. r²SCAN has no unique form for spins that can tilt. On 60 random magnets with small cells, in the DFT code but with smearing, older PAW data and coarser k-meshes, the spin–orbit part in its multicollinear form, which we trust less, differed from the projected form's by a median of 21%, and had the other sign for 6. In the projected form, second variation came within 10% of self-consistent runs for 56 of the 58 of those that had both."}, "notes": ["The anisotropy is for 0 K, and includes the dipolar energy. We haven't tested the orbital moments against measurements.", "The remaining notes are on the crystal's structure and ground state.", "r²SCAN puts the magnetic metals Cr, Fe and Co too low in energy beside many of their compounds, so one that has been made can seem unstable, most of all where that element is among its competing phases.", "r²SCAN can give a metal moments that are too large, or that the real one lacks, and can choose the wrong order."], "values": {"anisotropy_constant_MJ_per_m3": -2.3, "anisotropy_energy_meV_per_magnetic_atom": -0.55, "easy_plane_at_right_angles_to": "c", "direction_is_clear_of_the_k_point_error": true, "field_that_turns_it_out_of_the_plane_T": 14, "spin_magnetisation_T": 0.42, "orbital_moments_μB": {"spins along c": {"La": -0.007, "Co": 0.055}, "spins along a": {"La": -0.02, "Co": 0.085}}}, "structure": {"cell": {"a": 4.158, "c": 10.257}, "sites": [["La", "2c", "1/3", "2/3", 0.25], ["Co", "4f", "1/3", "2/3", 0.5206], ["Ge", "2a", 0, 0, 0]], "relaxed_in": "r²SCAN", "starting_structure": "a calculated one from the Alexandria database"}, "ground_state": {"method": "r²SCAN", "program": "dft", "energy_above_hull_meV_per_atom": 193, "magnetic_order": "ferromagnetic"}, "notes_on_the_results": {"notes": ["Spin–orbit coupling is added to the collinear state by second variation. In r²SCAN the spin moments within atomic spheres are La −0.13, Co 1.62 μB.", "The spins lie in the plane at right angles to c. Along c they cost 0.55 meV per magnetic atom more, so K = −2.30 MJ/m³, to within about 0.01 from the k-points and how they are summed.", "In meV per magnetic atom, the energy along a less that along c is made of −0.53 from spin–orbit coupling in second variation with smearing, +0.01 from removing the smearing and −0.03 from the dipolar fields between the atoms (without a sample's shape). Half the change in each element's spin–orbit energy is La −0.14, Co −0.41, Ge +0.03. That splits what two elements cause together equally between them, and would add up to the first part if second order were exact.", "Orbital moments are means over a site's atoms, projected on orthogonalised (Löwdin) atomic orbitals, in second variation, and positive where parallel to the atom's spin.", "As a magnet it has no easy axis, and so no magnetic hardness.", "The dipolar part is summed over the spin density of the run without spin–orbit coupling. It leaves out each atom's field on itself, taking an atom to be all the points that lie nearest to it.", "In its projected form, r²SCAN sees the spin density only along the direction that is being tested, so a tilt of the spins away from that direction has no exchange field.", "The finest k-mesh has 2,592 points. The directions' energies are summed on it by tetrahedra, which have no smearing but converge more slowly with the k-mesh. The density, the spin and orbital moments and the elements' shares have a Gaussian smearing of 0.1 eV. The PAW data and the cutoff, of 561 eV, are the defaults of the DFT code."]}, "run_times": {"this_property": ["r²SCAN single point (8 atoms, 324 k-points, spin-polarised): 19 s on 4 vCPUs (Intel Xeon).", "NumPy and SciPy, dipolar sum over the spin density: 4 s on 4 vCPUs (Intel Xeon).", "r²SCAN single point with force-theorem magnetic anisotropy, continued from the converged state (8 atoms, 324 k-points, 2,592-point k-mesh for the non-self-consistent bands, spin-polarised): 1.9 min on 4 vCPUs (Intel Xeon).", "Together these used 9.1 vCPU-minutes."]}}